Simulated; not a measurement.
{"film": "amorphous Ga₂O₃", "defect": "one added H", "series": "Added H atoms in amorphous Ga₂O₃, from site to site", "method": "Plane-wave PAW DFT in our DFT code, at the one k-point (¼, ¼, ¼) and at the film's own fixed lattice. r²SCAN found the structures, with the middle of a smooth cutoff at 330 eV in the searches and then at 540 eV. HSE06, DD-PBE0 and HISS are single points at those structures, at 510 eV. DD-PBE0 has 1/ε∞ = 0.307 of exact exchange, by the film's calculated ε∞, and HISS is a double range-separated hybrid. An even number of electrons was relaxed without spin, and then tested for a lower magnetic state in r²SCAN, but in the hybrids only at saddles with a narrow gap. \"HSE06, relaxed\" is no single point, but has each structure converged again in HSE06. At each charge DFT relaxed starting structures about the site, and for a full shell that stayed there a learned potential proposed more. The lowest form at the site was taken, which needn't be the lowest in the cell. Where hops were searched, it then settled, step by step, into any lower minimum that it reaches with its electrons kept, either over less than 0.2 eV or, if that minimum is no hop away, by a way no higher than its lowest hop. Values are for the settled form unless they say otherwise. H was searched throughout one sphere, of radius 3.5 Å about an O, so its forms lie at different places. At +1 it's a hydroxyl. At −1 it was searched as H⁻ on metal, and separately as a hydroxyl beside two electrons that metals trap within 4.2 Å of the H, and a level takes the lower of those in each method unless it says otherwise. That second search mostly began by drawing two metals together as the O between them made way. It had no learned potential, hops or settling, so how fast its form arises is unknown, and charge 0 wasn't started from it. A formation energy has the Fermi level at the conduction edge, counts O from ½O₂ and H from ½H₂ at rest, and has Kumagai and Oba's correction for a charge's images. A level (q/q′) is the Fermi level at which those charges tie. Levels are counted from the same method's conduction edge in the perfect cell, with its atoms at rest, so a negative one is in the gap and a positive one in the band. That edge is at Γ, from a 2×2×2 mesh. Electrons that spread over more than a quarter of the atoms are the band's, and give no value. Atoms' shares and charges, lengths and harmonic wavenumbers are r²SCAN's. A free energy adds the ideal gas and three modes for each atom that comes or goes, and no other change in the film's vibrations or edges. To see whether the glass itself had relaxed, each full shell's form was undone, with any missing O put back in the best of up to 25 holes. A form one hop away wasn't, and may include such a gain. It's the end of one of the lowest few hops, and others may end lower. In, Ga and Zn count as bonded to O within 2.65, 2.35 and 2.5 Å, and to H within 2.45, 2.2 and 2.25. A bond to O is broken or made if it passes that by 0.15 Å on both sides. Coordinates are in Å from the O, the vacant site, the H or the middle of two H.", "film's_making": "The film is modelled by 8 cubic, periodic and stoichiometric cells of 180 atoms, with no surface and no hydrogen of their own. A learned potential cooled each from a melt, at 10 K/ps from 1,900 to 700 K, at no pressure. r²SCAN relaxed the cells to zero pressure, though a cube keeps a shear stress of about 1 GPa, and aged them: it put a vacancy (neutral, and +2) or a proton at each O, or a hydride beside each metal atom, relaxed, undid that and relaxed again, and kept any form that was over 0.04 eV lower with no O–O or metal–metal bond. A wider search can still find lower ones. A sputtered or ALD film isn't made so, and its structure may differ.", "known_errors": "At 34 sites r²SCAN's search was repeated with twice the effort and another seed. Of their 60 forms, 49 kept their energy within 0.05 eV. Seven came out lower, by up to 0.4 eV (about 30% of r²SCAN's gap), and four higher, by up to 0.75. Forms in five compositions were relaxed again in cells eight times as large, in r²SCAN at the lower cutoff and with no new search. Some bare vacancies then gave their electrons to the band, and fell by 0.4 to 1.5 eV (30% of r²SCAN's gap or more), so the small cell can hold forms that a film wouldn't. They were all three neutral ones whose filled level lay within 0.3 eV of the conduction edge, three of 13 from there to 0.7, and seven of nine at +1 within 0.6, but none of 13 deeper forms. With electrons kept at the defect, 39 levels moved by 0.05 eV (root mean square; 4% of that gap), and 81 formation energies by 0.06, but 20 others, in which more than five atoms move over 0.5 Å, by 0.18 (15%). At the same structures, 16 r²SCAN levels differed in VASP by 0.04 eV, and 40 formation energies by 0.07 (root mean squares; 3 and 5% of the gap). From each method's conduction edge, 29 levels lay on average 0.57 eV higher in r²SCAN than in the RPA with G₀W₀'s edge, and 0.40 higher in HSE06 (19 and 14% of G₀W₀'s gap). DD-PBE0's and HISS's differed from the RPA's by 2 and 5% of it (root mean squares), though their gaps are 17% wider. Those tests were made before the hydroxyl was searched at −1. With about twice the starts its energy stayed within 0.05 eV at 17 of 24 sites, fell at six, by up to 0.3 eV (about 25% of r²SCAN's gap), and rose at one, by 0.4. A site then also starts from the whole cell's other minima, which lowered about one in eight, by a median of 0.3 eV and up to 1.2. Others may be missed by as much. In cells eight times as large, 20 forms with two electrons trapped beside one H were relaxed again too. Five of the nine whose filled level lay over r²SCAN's conduction edge or within 0.3 eV of it gave them to the band, but none of 11 deeper ones. With their electrons kept, their levels moved by 0.05 eV (root mean square; 3% of r²SCAN's gap). With the hydroxyl, 13 r²SCAN levels differed in VASP by 0.02 eV (2% of the gap), and 11 lay on average 0.57 eV over the RPA's, HSE06's 0.36 over, DD-PBE0's 0.04 under and HISS's 0.06 over (19, 12, 1 and 2% of G₀W₀'s gap). The correction for images puts its whole charge at the H, which by a model of two point charges lowers its level by about 0.02 eV.", "lab_check": "We found no measured thermodynamic level or formation energy of this defect in an amorphous film, so those and their trends with composition are unchecked. r²SCAN and HSE06 make H a shallow donor in crystalline ZnO, In₂O₃ and β-Ga₂O₃, as H or muonium is observed to be, while DD-PBE0 and HISS put its (+1/−1) level 0.3 eV under β-Ga₂O₃'s conduction edge. In dense amorphous InGaZnO₄ each method makes the lowest H⁺ stabler than the lowest H⁻ up to the conduction edge, in all eight cells, and in HSE06 no neutral atom was stable at any of 58 sites, as measured carriers and muons imply. A hydroxyl beside two trapped electrons, which was searched after that check, is stabler than the cell's lowest H⁺ at the edge in one of them in DD-PBE0 and HISS, and in none in r²SCAN or HSE06. With no bar set, H⁻'s filled level there (at the 50 or so sites where it stood out from the valence band) was on average 27% shallower in HSE06 than a measured state that grows with H but may be OH's, and 3 to 6% deeper in HISS and DD-PBE0. Five of hydrogen's harmonic wavenumbers in crystalline ZnO and In₂O₃ were 5.3% from measured ones in r²SCAN (root mean square, with the stretches' anharmonicity taken out), which just misses our bar of 5%. HSE06's gap of amorphous InGaZnO₄ is 21% under measured ones, and DD-PBE0's and HISS's are 8 to 9% over.", "cell": {"atoms": "Ga72 O108", "side_Å": 12.88, "film's_density_g/cm³": 5.26}, "site": "cell 2, site 154, an O that was chosen at random, apart from its cell's others", "cell's_gap_eV": {"r²SCAN": 2.5, "HSE06": 3.67, "DD-PBE0": 4.98, "HISS": 4.73, "HSE06, relaxed": 3.7}, "calculated_static_permittivity_in_the_correction": 11.1, "charges": [{"charge": "+1", "starting_structures": "58, of which 7 went to another place or bonding", "hydrogen_is": "a hydroxyl", "hydrogen": [{"nearest_O_Å": 0.968, "next_O_Å": 2.74, "between_those_O_Å": 2.74, "nearest_O's_metals": "Ga at 1.94 Å (5 O), Ga at 1.97 Å (5 O)", "Bader_charge_e": 0.6}], "from_the_chosen_site_Å": 1.58, "film's_change": {"furthest_move": "O by 0.68 Å", "move_over_0.5_Å": "3 O and 1 Ga", "bonds_broken": "1 Ga–O", "bonds_made": "1 Ga–O"}, "atoms_within_3.5_Å_xyz": "H 0.00 0.00 0.00; O -0.93 0.06 0.27; Ga -1.83 1.29 -0.97; Ga -1.14 -0.07 2.19; O 0.27 1.26 2.42; O 2.44 -0.24 -1.26; O 1.90 2.05 0.08; O -0.82 0.97 -2.54; O -0.81 2.72 -0.18; Ga 0.29 2.69 1.29; O 0.28 -1.19 2.95; Ga 2.27 1.66 -1.73; O -3.19 -0.24 -1.06; Ga 1.57 0.16 3.00; O -2.42 -1.47 1.94", "H's_wavenumbers_cm⁻¹": [3713, 1003, 509], "formation_energy_eV": {"r²SCAN": 0.03, "HSE06": 0.29, "DD-PBE0": 0.84, "HISS": 0.73, "HSE06, relaxed": 0.32}, "of_which_the_images'_correction_in_r²SCAN_eV": 0.14, "to_add_for_a_free_energy_eV": {"for its H, against 0.05 bar of H₂": {"100 °C": 0.44}}}, {"charge": "0", "searched_without": "any start from the hydroxyl beside trapped electrons, which with one electron may be a form too, and the lowest", "starting_structures": "2, of which 1 trapped their charge elsewhere in the film and 1 gave electrons to the conduction band", "no_form": "r²SCAN found none here, and the hybrids weren't tried."}, {"charge": "−1", "searched_as": "H⁻ on metal", "starting_structures": "45, of which 5 went to another place or bonding and 1 gave electrons to the conduction band", "hydrogen_is": "H on metal", "hydrogen": [{"nearest_O_Å": 2.572, "its_metals": "Ga at 1.54 Å (3 O)", "Bader_charge_e": -0.38}], "from_the_chosen_site_Å": 2.64, "film's_change": {"furthest_move": "Ga by 0.96 Å", "move_over_0.5_Å": "1 Ga", "bonds_broken": "1 Ga–O"}, "atoms_within_3.5_Å_xyz": "H 0.00 0.00 0.00; Ga 1.04 -0.87 -0.74; O -2.31 -0.93 0.64; O 1.44 0.31 -2.20; Ga -0.23 1.29 -2.34; O -0.87 1.96 1.63; O 2.40 -1.46 0.37; O -1.68 0.18 -2.33; Ga -2.34 0.67 1.62; O 0.62 -2.44 -1.62; O -2.58 1.55 -0.06; O -0.01 -2.85 0.99; Ga -2.97 -0.15 -1.00; O -0.14 2.85 -1.35; Ga -1.15 3.15 0.25; Ga -1.85 -2.58 1.45", "H's_wavenumbers_cm⁻¹": [2025, 686, 605], "highest_filled_Kohn–Sham_level_with_over_8%_on_H,_where_near_or_over_the_valence_edge_eV": {"HSE06": -3.46, "DD-PBE0": -4.72, "HISS": -4.4, "HSE06, relaxed": -3.48}, "formation_energy_eV": {"r²SCAN": -0.07, "HSE06": -0.25, "DD-PBE0": -0.79, "HISS": -0.65, "HSE06, relaxed": -0.28}, "of_which_the_images'_correction_in_r²SCAN_eV": 0.12, "to_add_for_a_free_energy_eV": {"for its H, against 0.05 bar of H₂": {"100 °C": 0.32, "250 °C": 0.44}}}, {"charge": "−1", "searched_as": "a hydroxyl beside two trapped electrons", "starting_structures": "89, of which 19 went to another place or bonding, 5 trapped their charge elsewhere in the film and 1 gave electrons to the conduction band", "hydrogen_is": "a hydroxyl", "hydrogen": [{"nearest_O_Å": 0.978, "next_O_Å": 1.8, "between_those_O_Å": 2.76, "nearest_O's_metals": "Ga at 1.85 Å (4 O), Ga at 2.10 Å (5 O)", "Bader_charge_e": 0.61}], "trapped_electrons": {"of_the_highest_filled_level": "Ga with 3 O has 25% (and gains 0.75 e), Ga with 4 O has 19% (and gains 0.51 e)", "closest_of_those_metals": "Ga–Ga at 2.51 Å, against 3.49 in the perfect film"}, "from_the_chosen_site_Å": 2.49, "film's_change": {"furthest_move": "O by 2.59 Å", "move_over_0.5_Å": "4 O and 3 Ga", "bonds_broken": "5 Ga–O", "bonds_made": "3 Ga–O"}, "atoms_within_3.5_Å_xyz": "H 0.00 0.00 0.00; O 0.77 0.43 -0.42; O -1.59 -0.70 0.46; Ga 2.03 -0.78 -1.06; O -1.82 1.74 -0.15; Ga -2.24 -0.01 -1.22; Ga 0.56 1.39 -2.28; O -1.00 0.40 -2.54; Ga -2.17 0.90 1.47; O 0.76 -2.58 0.72; Ga -1.10 -2.38 1.21; O -0.90 0.74 2.82; O 1.40 -2.28 -1.89; Ga -0.34 3.34 0.22; O 2.33 0.48 -2.40; O 0.57 3.08 -1.49; O 3.24 -1.31 0.17", "H's_wavenumbers_cm⁻¹": [3439, 1065, 841], "trapped_electrons'_Kohn–Sham_level_eV": {"r²SCAN": -1.66, "HSE06": -2.42, "DD-PBE0": -3.57, "HISS": -3.1, "HSE06, relaxed": -2.44}, "formation_energy_eV": {"r²SCAN": 0.31, "HSE06": 0.05, "DD-PBE0": -0.44, "HISS": -0.2, "HSE06, relaxed": 0.02}, "of_which_the_images'_correction_in_r²SCAN_eV": 0.11, "relaxed_at_+1,_in_r²SCAN_at_the_lower_cutoff": {"over_the_form_given_at_+1_eV": 0.85, "film's_furthest_atom_from_its_first_place_Å": 2.62}}], "level_(+1/−1)_from_the_conduction_edge_eV": {"r²SCAN": -0.05, "HSE06": -0.27, "DD-PBE0": -0.82, "HISS": -0.69, "HSE06, relaxed": -0.3}, "that_level_with_each_form_at_−1_eV": {"searched as H⁻ on metal": {"r²SCAN": -0.05, "HSE06": -0.27, "DD-PBE0": -0.82, "HISS": -0.69, "HSE06, relaxed": -0.3}, "searched as a hydroxyl beside two trapped electrons": {"r²SCAN": 0.14, "HSE06": -0.12, "DD-PBE0": -0.64, "HISS": -0.46, "HSE06, relaxed": -0.15}}, "stable_charge_at_the_conduction_edge,_before_any_hop": {"r²SCAN": "−1", "HSE06": "−1", "DD-PBE0": "−1", "HISS": "−1", "HSE06, relaxed": "−1"}, "those_methods_agree_on_it": true, "notes": ["In the second form at −1, the film doesn't go back once the defect is undone, but in r²SCAN stays 1.38 eV over where it began."], "note_on_the_runs": "A run of rough relaxations has up to four, with the time of all and the steps of the longest.", "run_times": ["rough r²SCAN relaxations of a search, in our DFT code, 32 runs (180 to 181 atoms): 33 to 517 s each on 8 vCPUs (AMD EPYC).", "relaxations with a learned potential, and not DFT, 2 runs (181 atoms): 7 s each on one shared H100.", "r²SCAN relaxation and single point, in our DFT code, 6 runs (180 to 181 atoms): 233 to 432 s each on 8 vCPUs (AMD EPYC, Intel Xeon).", "single points in HSE06, DD-PBE0, HISS, with the search for lower states, in our DFT code, 3 runs (180 to 181 atoms): 35 to 56 s each on one H200.", "HSE06 relaxation and single point, in our DFT code, 3 runs (180 to 181 atoms): 20 to 26 s each on one H200.", "r²SCAN force constants by finite differences, in our DFT code, 3 runs (181 atoms): 250 to 1,176 s each on 8 vCPUs (AMD EPYC, Intel Xeon).", "the molecule H₂ in each method, in our DFT code (2 atoms): 47 s on one H200.", "rough r²SCAN relaxations of a search, in our DFT code, 25 runs (180 to 181 atoms): 196 to 2,908 s each on 4 vCPUs (AMD EPYC, Intel Xeon).", "single points in HSE06, DD-PBE0, HISS, with the search for lower states, in our DFT code (181 atoms): 47 s on one H100.", "HSE06 relaxation and single point, in our DFT code (181 atoms): 24 s on one H100.", "single points in r²SCAN, HSE06, DD-PBE0, HISS, with the search for lower states, in our DFT code (180 atoms): 117 s on one H200.", "single points in HSE06, with the search for lower states, in our DFT code (180 atoms): 35 s on one H200."]}